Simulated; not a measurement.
{"formula": "Cd3O2S", "space_group": "Cc", "property": "point defect", "of": {"defect": "interstitial H"}, "method": {"name": "DD-RSH-CAM supercell at one k-point, with the atoms held where r²SCAN left them after a search in PBEsol, and corrected for its size", "program": "VASP 6.6.1, with our DFT code for the band gap and the permittivities, and pydefect 0.10.1 for the correction", "known_error": "Hydrogen's levels were 0.13 eV from measured ones on average in eight semiconductors."}, "notes": ["Charges from +1 to −1 were calculated, in a supercell of 48 atoms whose images lie 9.9 Å apart. There, at one mean-value k-point, away from Γ, VASP relaxed 13 defect structures with PBEsol, and then, with r²SCAN, the best at each charge that the defect held. A relaxation stops, often at its first step in the second functional, once it is predicted to gain under 4 meV more in the first or 8 meV in the second, and that gain is counted. One that runs out of steps may have up to 50 meV left. The size correction (after Kumagai and Oba) uses a static permittivity of 10.9 to 11.1 by axis, from our DFT code's perturbation theory with r²SCAN. That functional gives this crystal a direct gap of only 0.42 eV, so the permittivity is a rough one, from a coarse k-mesh that avoids the points of high symmetry.", "Only its likeliest places were calculated, so a lower one may have been missed. Only the nearest neighbours are listed, so longer bonds may be left out.", "The remaining notes are on the crystal's structure and ground state.", "The gap of an oxide of Zn, Cd, In or tetravalent Sn in r²SCAN is often half the real one."], "caution": "Some of these results are doubtful; see the notes after them.", "structure": {"cell": {"a": 6.493, "b": 11.371, "c": 6.449, "beta": 108.76}, "sites": [["Cd", "4a", 0, 0.0804, 0], ["Cd", "4a", 0.0561, 0.2263, 0.5059], ["Cd", "4a", 0.0568, 0.3956, 0.0427], ["O", "4a", 0.4116, 0.2587, 0.6427], ["O", "4a", 0.4101, 0.4185, 0.1387], ["S", "4a", 0.4112, 0.0903, 0.1324]], "relaxed_in": "r²SCAN", "starting_structure": "a calculated one from the Alexandria database"}, "values": {"host_band_gap_eV": 1.58, "stable_charges": [1, 0], "transition_levels": [{"charges": "+1/0", "above_valence_band_eV": 1.56, "below_conduction_band_eV": 0.01, "kind": "shallow donor"}]}, "ground_state": {"method": "r²SCAN", "program": "our DFT code", "energy_above_hull_meV_per_atom": 88, "magnetic_order": "none"}, "notes_on_the_results": {"notes": ["Those differ slightly, which adds to the error of any difference between the runs, and can by itself fail a check.", "VASP then ran DD-RSH-CAM on two of the defect's structures and on the perfect cell, with the atoms held. Those are the states that were stable in r²SCAN or might become so, and the hybrid hasn't tested any other charge. The valence-band top is the perfect cell's highest level, moved by r²SCAN's step from its k-point to the true top, and the gap of 1.6 eV is DD-RSH-CAM's by our DFT code. DD-RSH-CAM's share of exact exchange falls from 100% at short range to 15% at long range, which is the inverse of the crystal's electronic permittivity, and is half way between at 0.4 Å.", "As the Fermi level rises through the gap, the defect's charge goes from +1 to 0. (+1/0) is shallow: no deeper state of its electron was found, and a hydrogen-like model with a calculated band mass of 0.11 free-electron masses binds it by roughly 0.013 eV. No negative state was found to be stable in the gap.", "Counting from the valence-band top, the study from r²SCAN's energies, in HSE06's gap of 1.1 eV, has (+1/0) shallow, about 0.013 eV from the conduction-band bottom by a hydrogen-like model.", "At a charge of +1, it has 1 O at 0.97 Å, and one Cd atom has moved 1.0 Å away from it.", "In DD-RSH-CAM some of the charge is in a band at a charge of 0, so that state is left out.", "These further numbers aren't settled. A state at a charge of 0 isn't counted, since some of the charge is in a band. If it is counted, then by DD-RSH-CAM's own states, at +1 and 0, (+1/0) lies 0.62 eV inside the conduction band. The energy of so spread an electron depends on the cell. At its one k-point, the perfect crystal's lowest empty level lies 1.08 eV above the conduction-band bottom, and the electron gains up to 0.29 eV by exchange with itself.", "A shallow level's depth isn't the hybrid's own, since the model takes its mass and permittivity from the study in r²SCAN. In our tests on nine oxides of Zn, Cd or main-group metals, DD-RSH-CAM's gap was always wider than the measured one, by 0.7 eV on average. So this gap may be too wide, and levels may lie nearer one edge or both than is given."]}, "run_times": {"this_property": ["Our DFT code, r²SCAN DFPT permittivity and Born charges with their ground state (12 atoms, 192 k-points, further k-points of its own for the field's response): 2.9 min on 16 vCPUs (AMD EPYC).", "Our DFT code, RPA@r²SCAN dielectric matrix at one q-point with its ground state (12 atoms, 3 k-points, 940 empty bands, 150 eV screening cutoff): 32 s on 16 vCPUs (Intel Xeon).", "Our DFT code, DD-RSH-CAM single point (12 atoms, 80 k-points): 5.4 min on 16 vCPUs (Intel Xeon).", "Our DFT code, r²SCAN single point (12 atoms, 36 k-points): 7 s on 4 vCPUs (AMD EPYC 9R45).", "Our DFT code, HSE06 single point (12 atoms, 80 k-points): 84 s on 16 vCPUs (Intel Xeon).", "Our DFT code, r²SCAN single point with band energies (12 atoms, 100 k-points, bands at 4 k-points): 21 s on 4 vCPUs (Intel Xeon 6975P-C).", "Our DFT code, r²SCAN DFPT permittivity and Born charges with their ground state (12 atoms, 36 k-points): 15 min on 4 vCPUs (Intel Xeon Platinum 8488C).", "Our DFT code, r²SCAN DFPT Γ-point phonons with their ground state (12 atoms, 36 k-points): 75 min on 4 vCPUs (Intel Xeon 6975P-C).", "pydefect, finite-size charge corrections, 14 runs: 2 to 3 s each on 4 vCPUs (Intel Xeon), summing to 32 s.", "Its runs, timed or not, include those on the perfect crystal, and the semilocal search for the defect's structures."]}}